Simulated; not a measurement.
{"formula": "Ca4Pt2Cu", "space_group": "R-3m", "property": "optical response and colour of a metal", "method": {"name": "r²SCAN", "program": "dft", "known_error": "In our tests on 21 metals, its reflectance near 633 nm missed the measured one by 4 percentage points in the median, but by 19 to 28 in copper, TiN and AuAl₂, and in an earlier test by 38 in VN."}, "notes": ["The spectrum is that of independent particles, without local fields or spin–orbit coupling. The free electrons' damping isn't calculated, but taken as 0.1 eV. The transitions between bands are smeared by 0.1 eV, and their lifetimes, which would smooth peaks and dips, are left out.", "A reflectance is a flat surface's at normal incidence, and the colour is that of its mirror reflection in daylight. They and ε are means over polarisations. The film is free-standing and has that mean ε, and the sunlight is AM1.5G. The sphere is far smaller than the wavelength, and a value for a range is a mean over photon energy. The dip is the lowest clear local minimum from 390 to 750 nm, and its place is only rough.", "The lowest plasmon is taken as the first energy at which ε₁ rises through zero with an ε₂ under 2, or under 5 if that zero is sharp. The strongest peak of energy loss can lie far higher. Over 8 eV ε₁ often grazes zero, so the plasmon can be many eV wide, and another zero could have counted. Its energy hasn't been tested against measurement."], "structure": {"cell": {"a": 4.922, "c": 24.051}, "sites": [["Ca", "6c", 0, 0, 0.1263], ["Ca", "6c", 0, 0, 0.3768], ["Pt", "6c", 0, 0, 0.2523], ["Cu", "3a", 0, 0, 0]], "relaxed_in": "r²SCAN", "starting_structure": "a guess, made by putting other elements into a known structure and scaling its cell"}, "values": {"unscreened_plasma_energy_of_free_electrons_eV": 3.4, "least_unscreened_plasma_energy_over_polarisations_eV": 3.26, "polarisation_of_plasmon_and_onset": "none, as they are those of the mean ε", "lowest_plasmon_eV": 10.03, "interband_onset_eV": null, "reflectance_percent": {"450 nm": 50, "550 nm": 59, "633 nm": 54, "650 nm": 52}, "permittivity_at_633_nm": {"ε1": -2.9, "ε2": 17}, "dip_in_reflectance": {"wavelength_nm": 690, "reflectance_percent": 49}, "interband_ε2": {"0.5 eV": 40, "0.75 eV": 46, "1 eV": 38, "1.25 eV": 23, "1.5 eV": 15, "2 eV": 17, "3 eV": 6.2, "5 eV": 4.4}, "plasmonic_quality_−ε1/ε2_at_633_nm": 0.17, "colour_CIELAB": {"L*": 80, "a*": -4, "b*": 7, "C*": 8}, "sunlight_absorbed_by_an_opaque_piece_percent": 41, "daylight_through_a_10_nm_film_percent": 34, "width_of_hyperbolic_range_eV": 0.0, "absorption_of_a_small_sphere_in_water_um2_per_um3": {"400 to 700 nm": 29, "700 to 1350 nm": 7.5}, "mean_interband_ε2_from_800_to_2500_nm": 33}, "ground_state": {"method": "r²SCAN", "program": "dft", "energy_above_hull_meV_per_atom": 67, "magnetic_order": "none"}, "notes_on_the_results": {"notes": ["The free electrons' plasma energy is 3.40 eV (3.5 across c and 3.3 along c). The mean ε₁ first rises through zero at 0.61 eV, but with an ε₂ of 46 that is too damped to count as a plasmon. The lowest zero that is sharp, or has little loss, is the plasmon at 10.03 eV.", "Up to 8 eV, the mean ε₂ of the transitions between bands has a local peak of 46 at 0.8 eV. It is already over 1 at 0.3 eV, the lowest energy that is looked at, so no onset is given. A clear window, in which it stays under 1 just above the plasmon, is looked for only where the plasmon lies under 5 eV.", "At 633 nm, depending on the polarisation, it reflects 52% across c and 59% along c, a contrast of 7 points.", "Between 0.5 and 5 eV, a small sphere of it in water absorbs with its most prominent peak at 3.49 eV, where its cross-section for each volume is 70 μm² per μm³ and ε is −1.8 + 4.1i for the polarisation that absorbs most. The sphere's plasmon needs ε₁ near −3.5 and a small ε₂.", "From 3.88 eV to 4.13 eV, ε₁ is negative for one polarisation and positive for another, and that is the widest of several such stretches. But to count as hyperbolic it has to be larger in size than ε₂ in both, and no such range is 0.05 eV wide. Within that stretch it comes nearest at 4.06 eV, where ε is −0.23 + 4.2i across c and 0.22 + 4.0i along c."]}, "run_times": {"this_property": ["r²SCAN single point with independent-particle optics (7 atoms, 392 k-points, 127 bands, k·p interpolation between the k-points): 79 s on 4 vCPUs (AMD EPYC)."]}}